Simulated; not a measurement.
{"material": "amorphous SiO₂/largely crystalline HfO₂ with an oxide layer of 50% Mg and 50% U", "family": "dipole layers between amorphous silica and largely crystalline hafnia", "design": {"dopant": "U", "codopant": "Mg", "share": 50}, "added_cations_1e14_per_cm2": {"Mg": 3.63, "U": 3.63}, "method": "Learned potentials made this structure. NEP89 quenched the two films, and PET-MAD relaxed them, and then, with every mass set to 25 u, melted the middle of the stack at 5000 K, held it at 3200 K for 4.5 ps, cooled it to 1400 K in 9 ps and then to 100 K, and relaxed it. r²SCAN at 500 eV (PAW, Γ point, dipole correction) then relaxed it for up to 12 steps, towards 0.12 eV/Å. Atoms tagged 0 stayed where the potentials put them, and those tagged 2 moved as one body. The undoped stacks' and crystalline oxides' values were calculated beforehand in the DFT code, with the same PAW files. A threshold shift is the vacuum step of a blank, which is the same stack with a layer of HfO₂, less this stack's.", "check_against_measurements": "This method missed its check: for six elements, differences between mean shifts were 0.32 V off, where 0.25 was allowed and predicting no change gives 0.44. That supports a large change's direction, and not its size. The other quantities are unchecked. No measured shift was compared for U.", "limits": "There is no silicon channel, gate metal or fixed charge, and the layer was put at the interface by hand. The potentials have no explicit long-range electrostatics. PET-MAD's energies favour large dipoles more than r²SCAN's do, so it probably exaggerates differences between layers. The slab's free faces can set its gap. The melt's height is fixed by an assumed volume for each oxide, which the added thickness mostly repeats.", "note": "This is one small glass. Its step scatters from glass to glass by 0.6 to 1.2 V, depending on the layer, so only the mean of many is a prediction. A state's shares are as the DFT code divides it among the atoms, and another division would give other shares.", "zero_of_the_shifts": "The blank only adds HfO₂ to HfO₂, which should shift nothing, yet its vacuum step lies 0.26 ± 0.05 V from that of the stack with no layer, for an unknown cause. So the zero of these shifts is unsure by about that much, and those from the blank were mostly more negative than the measured ones.", "threshold_shift_of_all_cells_V": {"mean": -0.366, "standard_error": 0.068, "cells": 126, "mean_from_the_stack_with_no_layer": -0.092}, "r2SCAN": {"vacuum_step_hafnia_less_silica_eV": -1.459, "slab_gap_eV": 1.268, "highest_filled_state_shares": {"O": 0.94, "Si": 0.01, "Hf": 0.03, "Mg": 0.0, "U": 0.01}, "lowest_empty_state_shares": {"O": 0.09, "Si": 0.0, "Hf": 0.0, "Mg": 0.0, "U": 0.91}, "threshold_shift_V": 0.09, "largest_force_left_eV_per_angstrom": 0.621, "dopants": {"Mg": {"effective_coordination_number": 4.42, "oxygen_bond_angstrom": 2.026, "share_of_its_oxygens_on_Si": 0.47, "share_of_its_oxygens_on_Hf": 0.53}, "U": {"effective_coordination_number": 4.92, "oxygen_bond_angstrom": 2.041, "share_of_its_oxygens_on_Si": 0.33, "share_of_its_oxygens_on_Hf": 0.57}}, "Si_O_Si_bridges": 43, "oxygens_on_one_Si": 11, "O_O_bonds": 0}, "structure_from_the_learned_potentials": {"cell_angstrom": [10.5, 10.5, 29.0], "elements": "O O Si O O O O Si Si O O Si O O O Si O O Si Si Si O O Si O O O Si O O Si Si O O O O O Si Si O O O Si Si O O Si O O Si O O O O O O O O O Si O Si Si O O O O Si Si O O Si Hf O O O Hf Hf O O O Hf O Hf O Hf Hf O O Hf Hf O O O O Hf O O O O Hf Hf O Hf Hf O O O O O O O O O Hf Hf Hf Hf O O O O O Hf O O Hf O O O O Hf O O O Hf Hf O O O Hf O O O Mg O O U O O O O Mg O O O U O O O U Mg O O Mg O O U", "tags": "100010111010110001101101111100110011101101010001000101011110010100001000112212121111212222222122211212122112112211121222122111111112122211221221111111111111111111111111", "positions_angstrom": [[8.68, 2.683, 12.832], [0.514, 7.755, 7.966], [7.578, 5.099, 6.004], [5.448, 2.96, 7.358], [0.948, 9.432, 13.134], [6.96, 9.418, 5.787], [2.235, 7.621, 11.798], [9.061, 6.418, 11.047], [3.037, 0.307, 9.556], [1.35, 4.02, 5.42], [1.539, 1.639, 13.159], [0.034, 3.964, 6.404], [1.812, 1.08, 10.41], [5.96, 1.185, 12.068], [3.249, 5.728, 5.65], [6.077, 6.374, 8.258], [7.47, 6.648, 5.43], [9.757, 6.236, 9.603], [0.948, 1.658, 11.604], [3.808, 7.034, 6.414], [4.211, 3.91, 11.306], [7.585, 7.007, 11.249], [5.039, 7.69, 5.585], [9.166, 1.099, 13.111], [8.889, 4.878, 11.638], [7.579, 10.243, 10.486], [7.621, 2.284, 9.832], [6.043, 6.24, 11.362], [6.71, 7.757, 7.691], [0.316, 5.029, 7.596], [7.842, 0.836, 9.241], [4.562, 1.356, 12.984], [4.504, 6.445, 7.788], [2.979, 3.756, 7.491], [10.079, 0.792, 11.814], [4.004, 10.048, 10.528], [10.091, 7.352, 11.906], [4.164, 3.02, 8.315], [9.84, 3.88, 12.497], [1.043, 7.099, 14.086], [4.05, 3.232, 5.167], [1.971, 6.241, 9.541], [5.555, 2.891, 5.752], [0.88, 7.912, 12.665], [9.461, 0.794, 8.598], [3.743, 1.508, 8.724], [9.966, 0.881, 7.068], [6.089, 6.418, 13.045], [0.534, 10.145, 6.756], [2.902, 4.169, 5.9], [2.411, 9.718, 8.495], [6.159, 5.906, 9.75], [6.595, 4.036, 5.24], [2.615, 10.466, 18.319], [0.008, 2.388, 6.792], [7.962, 0.039, 13.127], [5.718, 4.488, 11.694], [3.032, 4.99, 11.6], [4.476, 7.022, 11.091], [0.559, 6.25, 8.606], [9.084, 4.483, 5.838], [6.852, 10.285, 11.93], [1.488, 8.949, 7.41], [4.332, 3.78, 9.712], [8.576, 0.774, 6.258], [6.12, 1.372, 5.577], [6.996, 5.216, 7.539], [7.029, 0.372, 6.513], [2.92, 6.434, 10.868], [2.605, 8.134, 6.524], [6.599, 0.377, 8.137], [6.583, 7.89, 6.066], [2.064, 2.0, 18.11], [2.118, 9.305, 15.8], [6.555, 5.538, 23.825], [1.636, 0.29, 22.019], [4.526, 3.586, 19.644], [2.747, 9.037, 22.301], [5.347, 9.124, 19.13], [9.413, 3.788, 21.82], [0.156, 8.977, 19.558], [9.388, 7.335, 19.6], [6.483, 6.236, 15.931], [5.236, 2.638, 16.243], [4.112, 2.04, 23.789], [9.426, 0.194, 19.713], [0.16, 0.286, 23.406], [4.166, 0.291, 21.825], [9.361, 2.039, 23.78], [2.75, 2.04, 22.31], [7.997, 5.537, 22.297], [9.36, 5.542, 23.776], [6.556, 9.033, 23.825], [6.05, 9.038, 12.541], [1.304, 2.038, 23.833], [5.411, 0.284, 23.41], [4.163, 3.787, 21.826], [8.228, 5.564, 20.181], [7.107, 1.821, 16.421], [6.882, 3.785, 22.018], [1.186, 9.139, 17.82], [5.41, 7.285, 23.403], [5.531, 5.41, 19.996], [5.411, 3.786, 23.411], [7.998, 2.037, 22.302], [4.655, 7.717, 14.878], [0.66, 3.611, 18.542], [1.633, 3.788, 22.019], [2.92, 5.655, 20.136], [2.951, 2.069, 20.084], [9.41, 7.286, 21.814], [6.883, 0.286, 22.015], [0.21, 5.708, 19.865], [5.596, 1.849, 19.812], [8.446, 0.252, 16.176], [0.158, 3.788, 23.408], [4.252, 6.163, 16.108], [2.747, 5.539, 22.303], [1.302, 5.54, 23.827], [9.414, 0.291, 21.818], [2.096, 5.754, 16.282], [4.161, 7.285, 21.819], [6.555, 2.034, 23.829], [4.204, 0.249, 19.603], [8.553, 2.066, 20.158], [8.182, 3.921, 18.299], [9.505, 3.896, 19.708], [7.197, 9.223, 15.994], [7.913, 7.229, 18.233], [3.14, 9.04, 20.318], [8.705, 7.131, 14.542], [0.158, 7.287, 23.4], [8.191, 8.996, 20.184], [1.63, 7.288, 22.008], [4.113, 9.036, 23.775], [7.997, 9.036, 22.295], [4.198, 7.398, 19.666], [9.751, 4.929, 16.503], [6.881, 7.287, 22.008], [1.304, 9.034, 23.825], [6.828, 5.496, 18.464], [9.362, 9.038, 23.77], [4.111, 5.54, 23.78], [4.152, 1.686, 17.601], [7.147, 3.072, 11.445], [1.838, 1.652, 16.049], [3.873, 2.561, 12.098], [6.684, 7.644, 14.535], [4.543, 4.372, 15.528], [10.167, 9.792, 16.649], [3.075, 4.001, 18.168], [0.355, 1.015, 18.667], [4.111, 8.939, 12.038], [2.603, 7.494, 18.3], [3.649, 0.035, 13.246], [10.391, 4.582, 13.805], [10.449, 6.107, 15.377], [4.992, 6.594, 17.897], [4.965, 1.858, 14.438], [0.45, 3.218, 11.503], [1.667, 5.558, 18.389], [7.168, 2.166, 18.513], [5.76, 3.777, 17.968], [8.049, 0.233, 18.203], [7.055, 8.974, 18.274], [0.186, 7.133, 17.666], [9.75, 0.96, 14.608], [1.686, 0.263, 14.636]]}, "structure_after_r2SCAN": {"cell_angstrom": [10.5, 10.5, 29.0], "elements": "O O Si O O O O Si Si O O Si O O O Si O O Si Si Si O O Si O O O Si O O Si Si O O O O O Si Si O O O Si Si O O Si O O Si O O O O O O O O O Si O Si Si O O O O Si Si O O Si Hf O O O Hf Hf O O O Hf O Hf O Hf Hf O O Hf Hf O O O O Hf O O O O Hf Hf O Hf Hf O O O O O O O O O Hf Hf Hf Hf O O O O O Hf O O Hf O O O O Hf O O O Hf Hf O O O Hf O O O Mg O O U O O O O Mg O O O U O O O U Mg O O Mg O O U", "tags": "100010111010110001101101111100110011101101010001000101011110010100001000112212121111212222222122211212122112112211121222122111111112122211221221111111111111111111111111", "positions_angstrom": [[8.709, 2.688, 12.735], [0.514, 7.755, 7.966], [7.578, 5.099, 6.004], [5.448, 2.96, 7.358], [0.891, 9.415, 13.15], [6.96, 9.418, 5.787], [2.265, 7.639, 11.796], [9.07, 6.425, 11.028], [3.074, 0.285, 9.532], [1.35, 4.02, 5.42], [1.535, 1.675, 13.089], [0.034, 3.964, 6.404], [1.849, 1.038, 10.389], [5.928, 1.153, 12.012], [3.249, 5.728, 5.65], [6.077, 6.374, 8.258], [7.47, 6.648, 5.43], [9.742, 6.25, 9.581], [0.956, 1.642, 11.531], [3.808, 7.034, 6.414], [4.223, 3.925, 11.297], [7.608, 7.02, 11.293], [5.039, 7.69, 5.585], [9.173, 1.104, 13.014], [8.882, 4.857, 11.566], [7.612, 10.242, 10.458], [7.625, 2.291, 9.79], [6.043, 6.257, 11.338], [6.71, 7.757, 7.691], [0.316, 5.029, 7.596], [7.85, 0.84, 9.215], [4.552, 1.337, 12.916], [4.504, 6.445, 7.788], [2.979, 3.756, 7.491], [10.092, 0.773, 11.734], [4.056, 10.016, 10.478], [10.15, 7.285, 11.895], [4.164, 3.02, 8.315], [9.876, 3.852, 12.376], [1.132, 7.07, 14.077], [4.05, 3.232, 5.167], [1.958, 6.236, 9.552], [5.555, 2.891, 5.752], [0.908, 7.893, 12.668], [9.461, 0.794, 8.598], [3.743, 1.508, 8.724], [9.966, 0.881, 7.068], [6.048, 6.435, 13.017], [0.534, 10.145, 6.756], [2.902, 4.169, 5.9], [2.411, 9.718, 8.495], [6.218, 5.916, 9.748], [6.595, 4.036, 5.24], [2.439, 10.513, 18.295], [0.008, 2.388, 6.792], [7.964, 0.052, 13.077], [5.728, 4.512, 11.675], [3.047, 5.008, 11.616], [4.484, 7.022, 11.042], [0.559, 6.25, 8.606], [9.084, 4.483, 5.838], [6.847, 10.297, 11.874], [1.488, 8.949, 7.41], [4.334, 3.803, 9.705], [8.576, 0.774, 6.258], [6.12, 1.372, 5.577], [6.996, 5.216, 7.539], [7.029, 0.372, 6.513], [2.928, 6.437, 10.856], [2.605, 8.134, 6.524], [6.599, 0.377, 8.137], [6.583, 7.89, 6.066], [2.144, 2.048, 18.016], [2.352, 9.331, 15.638], [6.748, 5.45, 23.653], [1.829, 0.202, 21.847], [4.715, 3.5, 19.54], [2.94, 8.949, 22.129], [5.498, 9.077, 18.925], [9.606, 3.7, 21.649], [0.268, 8.966, 19.207], [9.546, 7.239, 19.463], [6.62, 6.267, 15.695], [5.331, 2.524, 16.174], [4.306, 1.952, 23.618], [9.64, 0.183, 19.596], [0.353, 0.198, 23.235], [4.359, 0.202, 21.653], [9.554, 1.951, 23.609], [2.943, 1.952, 22.138], [8.19, 5.449, 22.126], [9.553, 5.454, 23.605], [6.749, 8.945, 23.654], [6.06, 9.034, 12.484], [1.497, 1.95, 23.662], [5.604, 0.196, 23.238], [4.356, 3.699, 21.654], [8.47, 5.434, 20.002], [7.191, 1.714, 16.285], [7.075, 3.697, 21.847], [1.399, 8.988, 17.53], [5.603, 7.197, 23.232], [5.77, 5.314, 19.885], [5.604, 3.698, 23.239], [8.192, 1.949, 22.131], [4.8, 7.788, 14.85], [0.756, 3.763, 17.908], [1.826, 3.7, 21.848], [3.132, 5.624, 19.934], [3.125, 2.02, 19.941], [9.603, 7.198, 21.642], [7.076, 0.198, 21.844], [0.432, 5.575, 19.654], [5.707, 1.716, 19.658], [8.573, 0.23, 16.047], [0.351, 3.7, 23.237], [4.456, 6.124, 15.972], [2.94, 5.451, 22.132], [1.496, 5.452, 23.656], [9.608, 0.203, 21.647], [2.286, 5.654, 16.122], [4.354, 7.197, 21.648], [6.748, 1.946, 23.658], [4.288, 0.187, 19.421], [8.548, 1.95, 20.05], [8.431, 3.744, 18.164], [9.806, 3.61, 19.493], [7.377, 9.176, 15.907], [8.057, 7.132, 18.122], [3.3, 8.93, 20.115], [8.832, 7.158, 14.413], [0.351, 7.199, 23.229], [8.387, 8.931, 20.02], [1.823, 7.2, 21.837], [4.306, 8.947, 23.604], [8.19, 8.948, 22.124], [4.424, 7.34, 19.507], [9.297, 4.981, 16.101], [7.074, 7.199, 21.836], [1.498, 8.946, 23.654], [7.072, 5.339, 18.385], [9.555, 8.95, 23.599], [4.304, 5.452, 23.609], [4.218, 1.5, 17.476], [7.249, 3.268, 11.304], [1.91, 1.689, 15.947], [3.876, 2.583, 12.091], [6.788, 7.712, 14.384], [4.766, 4.305, 15.486], [10.441, 9.935, 16.477], [3.263, 3.85, 18.07], [0.393, 1.64, 19.06], [4.119, 8.921, 11.99], [2.854, 7.461, 18.037], [3.592, 0.032, 13.142], [10.496, 4.564, 13.651], [10.443, 6.025, 15.242], [5.191, 6.424, 17.772], [4.948, 1.751, 14.396], [0.454, 3.194, 11.356], [1.879, 5.532, 18.191], [7.3, 2.057, 18.427], [5.967, 3.633, 17.876], [8.299, 0.194, 18.059], [7.257, 8.926, 18.166], [0.324, 7.01, 17.381], [9.798, 1.01, 14.496], [1.714, 0.288, 14.568]]}, "run_times": ["melt and quench of 2 cells with the learned potential PET-MAD, 64 runs (168 atoms): 2,465 to 4,937 s each on 4 vCPUs (AMD EPYC, Intel Xeon).", "r²SCAN relaxation, 128 runs (168 atoms): 427 to 2,432 s each on 16 vCPUs (AMD EPYC, Intel Xeon).", "HSE06 single point, 4 runs (168 atoms): 837 to 1,033 s each on 16 vCPUs (AMD EPYC)."]}